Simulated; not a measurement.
{"formula": "Tl2Cu2CrSe4", "space_group": "C2/m", "property": "Bader charges", "method": {"name": "r²SCAN, with Bader's analysis of the density", "program": "our DFT code", "known_error": "In our tests on over 100 crystals, our DFT code's and VASP's mean charges of an element differed by 0.01 e in the median, and by about 0.3 e at most, in perchlorates, where our DFT code's match a calculation with all the electrons."}, "notes": ["Sites are numbered by element in the order of the structure's list, and are given only where an element's atoms differ by 0.05 e or more.", "A Bader charge is not an oxidation state: in a salt it's usually smaller, and in an alloy it also counts how the atoms share the space.", "Our own script averages the atoms' charges, and gives any maximum of the density on a bond between two like atoms of a non-metal or metalloid to those atoms.", "Electrons between the atoms, as in an electride, count as an atom's unless the density has a maximum there.", "The values leave out spin–orbit coupling.", "The remaining notes are on the crystal's structure and ground state.", "r²SCAN can give a metal moments that are too large, or that the real one lacks, and can choose the wrong order."], "caution": "The crystal's structure or ground state is in some doubt; see the notes after the results.", "values": {"mean_charges_e": {"Tl": 0.57, "Cu": 0.4, "Cr": 1.26, "Se": -0.8}, "charges_of_unlike_sites_e": {"Se1": -0.73, "Se2": -0.87}, "mean_basin_volumes_Å3": {"Tl": 28.5, "Cu": 12.8, "Cr": 11.1, "Se": 26.8}}, "structure": {"cell": {"a": 14.482, "b": 3.82, "c": 7.709, "beta": 109.63}, "sites": [["Tl", "4i", 0.1312, 0, 0.559], ["Cu", "4i", 0.311, 0, 0.0129], ["Cr", "2a", 0, 0, 0], ["Se", "4i", 0.1894, 0, 0.1777], ["Se", "4i", 0.4816, 0, 0.2126]], "relaxed_in": "r²SCAN", "starting_structure": "a calculated one from the Alexandria database"}, "ground_state": {"method": "r²SCAN", "program": "our DFT code", "energy_above_hull_meV_per_atom": 21, "magnetic_order": "ferromagnetic", "kind_of_order_is_decided_in_this_method": false}, "notes_on_the_results": {"notes": ["The remaining notes are on the crystal's structure and ground state.", "The magnetic order is undecided, since the lowest states are too close to rank with confidence."]}, "run_times": {"this_property": ["Our DFT code, r²SCAN single point with Bader charges (9 atoms, 600 k-points, spin-polarised): 58 s on 16 vCPUs (Intel Xeon)."]}}